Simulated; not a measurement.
{"formula": "TiRhCuAl", "space_group": "F-43m", "property": "relaxed structure and formation energy", "method": {"name": "r²SCAN", "program": "dft", "known_error": "On alloys and other crystals with few anions or none in our tests, it missed measured formation enthalpies by 0.05 eV per atom and volumes by 1.5% on average. Its competing phases and elements may have used any of our builds. Put on one zero, their energies agreed within 0.13 meV per atom in nine of ten, but about one magnetic run in fifty ended in another state."}, "notes": ["A learned potential took the relaxation's first steps, and DFT finished it. No distortion of lower symmetry was looked for, except any that an order of spins or orbitals brings, so the crystal may be unstable against one.", "The hull is built from a list of measured and predicted phases of these elements, in the same method. Most of those were relaxed by a learned potential and then loosely by DFT, which in a few left the potential's cell as it was.", "In our tests the cohesive energies of 22 transition metals missed by 0.4 eV per atom on average, and a compound carries its elements' errors in proportion.", "The states at the Fermi level are averaged over about 0.1 eV.", "The formation energy is relative to ω-Ti (lower in r²SCAN than its usual form), fcc Rh, fcc Cu and fcc Al.", "Our list of phases has no other structure of this formula, so none was compared."], "values": {"formation_energy_eV_per_atom": -0.67, "energy_above_hull_meV_per_atom": 37, "cohesive_energy_eV_per_atom": 5.07, "band_gap_eV": 0.0, "states_at_fermi_level_per_eV_per_atom": 0.75, "unenhanced_sommerfeld_coefficient_mJ_per_K2_per_mol_of_atoms": 1.76, "density_g_per_cm3": 7.25, "volume_Å3_per_atom": 13.82, "magnetic_order": "none", "dimensions_of_bonding": 3, "is_polar": false, "nearest_neighbours_Å": {"Rh–Al": 2.62, "Ti–Cu": 2.62, "Ti–Rh": 2.62}, "neighbours": {"Ti": "4 Rh at 2.62 Å, 4 Cu at 2.62 Å and 6 Al at 3.02 Å", "Rh": "4 Ti at 2.62 Å, 4 Al at 2.62 Å and 6 Cu at 3.02 Å", "Cu": "4 Ti at 2.62 Å, 4 Al at 2.62 Å and 6 Rh at 3.02 Å", "Al": "4 Rh at 2.62 Å, 4 Cu at 2.62 Å and 6 Ti at 3.02 Å"}, "lowest_mixture_of_other_formulas": [{"formula": "Cu2TiAl", "space_group": "Fm-3m", "share_of_atoms": 0.5, "formation_energy_eV_per_atom": -0.337, "structure_is_from": "the Materials Project"}, {"formula": "Rh2TiAl", "space_group": "I4/mmm", "share_of_atoms": 0.5, "formation_energy_eV_per_atom": -1.077, "structure_is_from": "OQMD"}], "energy_above_that_mixture_meV_per_atom": 37}, "structure": {"cell": {"a": 6.046}, "sites": [["Ti", "4a", 0, 0, 0], ["Rh", "4c", 0.25, 0.25, 0.25], ["Cu", "4d", 0.75, 0.75, 0.75], ["Al", "4b", 0.5, 0.5, 0.5]], "relaxed_in": "r²SCAN", "before_relaxation": {"source": "a calculated one from the Open Quantum Materials Database", "space_group": "F-43m", "cell": {"a": 6.078}, "sites": [["Ti", "4a", 0, 0, 0], ["Rh", "4c", 0.25, 0.25, 0.25], ["Cu", "4d", 0.75, 0.75, 0.75], ["Al", "4b", 0.5, 0.5, 0.5]]}}, "notes_on_the_results": {"notes": ["No lower state came from starting with parallel or opposed spins. The first, coarse run had moments, which died in the relaxation."]}, "run_times": {"relaxation_and_ground_state": ["The learned potential PET-MAD, first guess at the structure, which DFT may not use (4 atoms): 9 s on 4 vCPUs (Intel Xeon).", "r²SCAN single point, 7 runs: from 5 s (4 atoms, 8×8×8 k-mesh, spin-polarised, light settings) to 16 s (8 atoms, 256 k-points, spin-polarised, light settings) on 4 vCPUs (AMD EPYC), summing to 61 s.", "r²SCAN relaxation, 3 runs (4 atoms, 4 steps): from 12 s (9×9×9 k-mesh, spin-polarised) to 16 s (16×16×16 k-mesh) on 4 vCPUs (AMD EPYC), summing to 41 s.", "r²SCAN single point with band energies (4 atoms, 9×9×9 k-mesh, bands at 132 k-points): 10 s on 4 vCPUs (AMD EPYC).", "Together these used 8.1 vCPU-minutes."]}}